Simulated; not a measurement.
{"material": "amorphous Sb₃₄Se₃₇S₂₉", "nominal_atomic_percent": {"S": 29.0, "Sb": 34.0, "Se": 37.0}, "how_its_cells_were_made": "A learned potential (a NEP) cooled 6 melts of about 100 atoms (starting temperature 1200 K) at 0.7 to 2.1 K/ps, under 0.3 GPa, and another, PET-MAD, annealed them. VASP, in r²SCAN+rVV10 without spin, then relaxed each glass's atoms and volume at 0 K. The melts were cooled under a load, which was chosen to bring six trial glasses near their measured densities. So fast a quench leaves more disorder than a real glass has, and the composition may really crystallise or unmix.", "cell": "Number 3 of 6. One cell's values scatter about the glass's.", "atoms_in_the_cell": {"S": 29, "Sb": 34, "Se": 37}, "structure": {"method": "A learned potential's quench, last relaxed in r²SCAN+rVV10 by our DFT code.", "cubic_cell_side_angstrom": 14.277, "positions_angstrom": {"S": [[2.74, 11.96, 12.49], [0.66, 3.63, 11.29], [12.58, 3.18, 4.17], [1.9, 10.63, 3.57], [5.65, 6.16, 13.47], [13.02, 8.11, 2.91], [1.56, 4.52, 7.92], [0.24, 10.77, 0.7], [4.53, 9.23, 11.15], [10.44, 9.21, 9.14], [8.12, 13.48, 2.44], [10.46, 6.39, 4.09], [10.16, 1.77, 1.54], [4.51, 0.26, 13.77], [11.69, 12.03, 8.03], [12.68, 8.24, 13.42], [9.13, 5.66, 13.29], [10.1, 0.88, 4.95], [2.64, 6.62, 11.52], [9.44, 9.37, 12.68], [4.03, 9.03, 0.44], [1.21, 1.91, 5.26], [12.14, 13.55, 0.02], [4.97, 9.34, 3.87], [13.95, 13.51, 3.63], [0.87, 5.11, 2.45], [10.4, 0.51, 9.91], [4.01, 12.17, 8.91], [5.2, 4.34, 10.34]], "Sb": [[12.34, 10.96, 13.74], [12.43, 2.57, 0.81], [13.65, 4.97, 8.82], [7.15, 4.99, 11.77], [9.85, 7.58, 11.05], [7.04, 0.25, 4.46], [2.02, 9.84, 5.98], [10.15, 3.14, 3.82], [7.98, 10.63, 3.68], [6.34, 8.95, 13.68], [3.51, 7.02, 7.93], [7.35, 5.3, 0.78], [5.84, 7.64, 5.41], [13.73, 10.98, 3.59], [6.5, 2.76, 9.04], [10.87, 12.49, 10.69], [13.76, 0.91, 11.29], [2.58, 2.2, 12.36], [9.38, 1.49, 11.96], [1.68, 13.81, 4.96], [1.24, 2.05, 7.78], [4.84, 11.67, 11.2], [9.23, 12.35, 6.9], [10.39, 6.27, 6.49], [2.81, 4.23, 3.7], [6.07, 13.36, 8.39], [0.13, 8.27, 0.85], [3.96, 12.23, 0.44], [3.35, 7.97, 2.59], [10.52, 13.84, 2.88], [2.3, 9.05, 12.21], [12.83, 5.57, 3.43], [5.16, 1.55, 1.47], [10.15, 8.19, 0.5]], "Se": [[10.66, 10.54, 1.49], [4.6, 0.54, 6.53], [12.97, 6.16, 6.49], [13.77, 10.2, 6.12], [0.61, 13.38, 7.48], [3.99, 2.53, 7.53], [1.07, 9.95, 10.03], [6.07, 0.66, 10.51], [13.43, 12.56, 11.11], [7.28, 3.73, 5.91], [2.76, 2.51, 1.74], [2.02, 0.71, 10.25], [0.77, 0.84, 13.59], [10.15, 13.31, 13.35], [7.49, 7.11, 10.19], [12.62, 13.79, 7.08], [8.87, 3.61, 10.21], [9.57, 3.66, 6.63], [1.2, 8.19, 8.5], [2.3, 7.2, 5.54], [10.32, 11.33, 4.8], [7.6, 11.37, 10.14], [6.4, 11.63, 14.16], [4.82, 13.85, 3.16], [11.62, 2.78, 12.58], [7.61, 8.16, 1.6], [11.68, 5.07, 1.15], [12.91, 2.53, 8.33], [6.85, 3.02, 13.58], [6.96, 2.97, 3.65], [8.53, 10.06, 8.37], [6.72, 11.83, 5.69], [0.05, 4.84, 13.04], [8.26, 8.55, 5.31], [2.27, 5.65, 13.45], [5.18, 8.95, 7.57], [4.71, 5.75, 2.61]]}}, "density": {"method": "The volume that VASP's r²SCAN+rVV10 gave after the learned potential's quench.", "known_error": "It was about 4% under the measured density in 32 chalcogenide glasses and films.", "g_per_cm3": 4.56}, "thermal_conductivity": {"method": "Calculated by the harmonic theory of Allen and Feldman, in r²SCAN+rVV10 without spin, by our plane-wave PAW DFT code. That relaxed the cell's atoms again at its volume, to 0.003 eV/Å, and found its force constants by perturbation theory, at 300 eV and Γ. They were interpolated to 4×4×4 wavevectors. The long-ranged forces of the Born charges are left out in this cell, where the filled and empty levels at that k-point, which may be a defect's, lie within 0.5 eV, and the levels there are smeared by 0.05 eV. A mode's diffusivity sums its couplings to the others by the heat flux, and we gave that sum's delta function a Gaussian's standard deviation of 0.41 meV, which is four spacings of the lower half of the modes. The modes have Bose–Einstein statistics, and the structure is frozen at every temperature. Anharmonicity, the long free paths of sound waves, any electrons' heat and a film's interfaces are left out.", "known_error": "It usually reads low, and it failed its check on changes. For about 35 chalcogenide glasses and films at room temperature, it gave a median of about 0.75 of the measured value, and 0.6 to 1.15 for eight in ten. Most bulk selenides read about 0.7, as did Ge₂Sb₂Te₅, the best-measured film, while one laboratory's films and two Te-rich glasses mostly read high. It followed the changes among bulk Ge–Ga–Se glasses, but among like tellurides it did worse than assuming none. Other temperatures are unchecked, and many such glasses soften or crystallise below 600 K.", "at_300_k_w_per_m_k": 0.162, "along_x_y_and_z_at_300_k_w_per_m_k": [0.147, 0.184, 0.156], "by_temperature_w_per_m_k": {"100 K": 0.145, "150 K": 0.155, "200 K": 0.159, "250 K": 0.161, "300 K": 0.162, "400 K": 0.164, "500 K": 0.164, "600 K": 0.164}}, "notes_on_the_results": {"remarks": ["1 of the 6 melts showed Bragg peaks at first, and ended amorphous only when cooled again, faster."]}, "run_times": ["r²SCAN+rVV10 relaxation, perturbation theory and Allen–Feldman sums in our DFT code (100 atoms): 708 s on 16 vCPUs (AMD EPYC)."]}